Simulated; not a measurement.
{"formula": "BaCe2CuS5", "space_group": "I4/mcm", "property": "magnetic ground state among collinear orders", "method": {"name": "r²SCAN", "program": "dft", "known_error": "On compounds of Ce, Yb and the actinides in our tests, it told rightly whether a magnet has a net moment or is an antiferromagnet in 29 of 41, and gave moments to 30 of 43 that have no magnetic order. Its competing phases and elements may have used any of our builds. Put on one zero, their energies agreed within 0.13 meV per atom in nine of ten, but about one magnetic run in fifty ended in another state."}, "notes": ["The moments are spins alone, and a site's is that within a sphere whose radius is about 0.4 of its atom's shortest bond.", "A label such as S1 counts that element's sites, in the structure's order.", "r²SCAN leaves the 4f electron of trivalent Ce at the Fermi level, which can make an insulator a metal. A partly filled 4f shell has several states in r²SCAN, and a calculation can end in one that is up to 0.1 eV per atom above the lowest.", "Beside the open 4f shell of trivalent Ce, Eu or Yb, the gap in r²SCAN usually opens at the 4f levels, and was 4 to 8 times too narrow in our tests on five oxides.", "The moment on Ce is the spin alone, without the orbital moment, which opposes the spin and is usually larger."], "caution": "Some of these results are doubtful; see the notes after them.", "structure": {"cell": {"a": 7.771, "c": 13.437}, "sites": [["Ba", "4a", 0, 0, 0.25], ["Ce", "8h", 0.1605, 0.6605, 0], ["Cu", "4b", 0, 0.5, 0.25], ["S", "4c", 0, 0, 0], ["S", "16l", 0.1497, 0.6497, 0.367]], "relaxed_in": "r²SCAN", "starting_structure": "a calculated one from the Alexandria database"}, "values": {"magnetic_order": "ferromagnetic", "kind_of_order_is_decided_in_this_method": false, "net_moment_μB_per_formula_unit": 1.0, "magnetisation_T": 0.057, "list_of_orders": [{"order": "spins opposed in none of the Ce–Ce pairs at 3.53 Å, none at 4.13 Å, none at 5.84 Å and all at 7.00 Å", "energy_meV_per_magnetic_atom": -0.2}, {"order": "parallel spins", "energy_meV_per_magnetic_atom": 0}, {"order": "spins opposed in none of the Ce–Ce pairs at 3.53 Å, half at 4.13 Å, all at 5.84 Å and half at 7.00 Å", "energy_meV_per_magnetic_atom": 0.0}, {"order": "spins opposed in none of the Ce–Ce pairs at 3.53 Å, all at 4.13 Å, none at 5.84 Å and all at 7.00 Å", "energy_meV_per_magnetic_atom": 1.1}]}, "ground_state": {"method": "r²SCAN", "program": "dft", "energy_above_hull_meV_per_atom": 0}, "notes_on_the_results": {"notes": ["By their coarse meshes of k-points, the list's energies can be several meV off.", "The magnetic order is undecided, since the lowest states are too close to rank with confidence. One of them has opposed spins and no net moment, and the values are for another. The pairs that S bridges at over 140° are Ce–S–Ce at 5.84 Å (180°).", "No state is clearly lower than this one, of those found from 11 collinear starts. The list's distances and energies, per Ce, are from rougher runs with fewer k-points, on the structure relaxed from parallel spins. With the full k-points, and relaxed only where that promised a gain, the best other state lies 0.2 meV per Ce lower. That is so slight that parallel spins are shown by convention. The list leaves out further states, from +1.4 up."]}}